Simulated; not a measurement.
{"material": "NiAl on α-Ga₂O₃(0001)", "family": "contacts to zinc oxide and gallium oxide", "design": {"semiconductor": "alpha-Ga2O3", "face": "(0001)", "contact": "NiAl"}, "name": "NiAl on α-Ga₂O₃(0001)", "semiconductor": "alpha-Ga2O3", "semiconductor_face": "(0001)", "contact": "NiAl", "contact_structure": "CsCl type", "contact_space_group": "Pm-3m", "spin": "none, so any magnetic order is left out", "terminating_element": null, "segregated_element": null, "method": "Periodic cells of alternating semiconductor and contact, each with two interfaces and its own orientation of the contact, which takes the strain. The learned potential PET-MAD chose each cell's endings and arrangement. Our DFT code then relaxed all but the semiconductor's middle in r²SCAN (PAW, 480 eV). A barrier joins r²SCAN's Fermi level to the bulk's HSE06 band edges through the electrostatic potential in that middle, with spin–orbit coupling in the valence edge. It and the interface energy are means of the cell's two interfaces. The interface energy is against the bulk semiconductor and the strained contact, whose strain energy is the learned potential's, at the chemical potentials given, which are in the middle of any range that is left free, and against the pure element for any added atoms. That with no reservoir has each cell at the potentials that favour it least, of those that the two crystals allow. A relaxation has settled once its forces are under 0.12 eV/Å and the next step promises under 0.03 eV, or once they are under 0.35 eV/Å and two steps have gained under 0.03 eV.", "check_against_measurements": {"summary": "This method failed its comparison with measurements on such contacts. Against published electron barriers of 28 contacts on ZnO and β-Ga₂O₃, it was 0.57 eV off (root mean square), and 0.28 eV too low on average. The difference between two contacts was 0.75 eV off, which is worse than the 0.25 eV of predicting none, as it makes barriers vary with the metal far more than measured ones do. Compounds and interface energies are unchecked. That comparison came before the search was made to favour stoichiometric faces, and a rerun of most of its cases was still worse than predicting none. The calculated gaps of ZnO and β-Ga₂O₃ are only 2.50 and 4.19 eV, against a measured 3.35 (as quoted in Allen's thesis, University of Canterbury, 2008) and 4.88 (as quoted by Mock et al., Physical Review B 96, 245205, 2017), so hole barriers are probably too low. So these values are this method's, and aren't known to be a real contact's.", "properties": {}}, "notes": ["every interface is clean and at 0 K; the search lets the outer 3 to 4 Å of each crystal mix, which for a reactive metal can take up most or all of the contact, as that may be only 11 Å thick", "the search is short and can miss the lowest arrangement, and the barriers have no image lowering or band bending", "the k-mesh is shifted to leave out the zone's centre, so states at a band's very edge aren't sampled; a negative barrier means that the Fermi level lies in the band, and its size is rough", "VASP supplied the band edges' small steps from the k-mesh to the true extrema, and the spin–orbit shift", "in choosing the cells, any more or less O than a stoichiometric face has was priced at whichever end of the semiconductor's range of chemical potentials favours it least"], "caution": "Some of these results are doubtful; see the notes after them.", "electron_barrier_eV": 0.03, "hole_barrier_eV": 4.6, "hse06_band_gap_eV": 4.62, "interface_energy_J_per_m2": -1.04, "interface_energy_with_no_reservoir_J_per_m2": 1.07, "values_are": "means over the cells", "cells_without_a_result": 0, "barrier_standard_error_eV": 0.35, "barrier_standard_error_is": "from the difference between a cell's two interfaces", "chemical_potentials_against_the_elements_eV": {"Ga": -2.59, "O": -1.72, "Ni": -0.68, "Al": -0.68}, "cells": [{"contact_face": "(111)", "contact_strains_percent": [6.6, 6.6], "area_angstrom2": 64.5, "formula": "Al34Ga55Ni28O90", "electron_barrier_eV": 0.03, "hole_barrier_eV": 4.6, "interface_energy_J_per_m2": -1.04, "rough_electron_barriers_at_the_semiconductors_upper_and_lower_faces_from_the_field_in_its_middle_eV": [-0.32, 0.38], "k_mesh": [4, 4, 1], "largest_force_eV_per_angstrom": 0.117, "relaxation_settled": true, "thickest_mixed_layer_angstrom": 1.7, "contact_atoms": 62, "contact_atoms_over_3.6_angstrom_from_the_semiconductors": 31, "structure_from_the_learned_potential": {"lattice_angstrom": [[0.0, 8.633, 0.0], [-7.476, -4.317, 0.0], [-2.894, -4.268, 34.819]], "species": ["Al", "Al", "Al", "Al", "Ni", "Ni", "Ni", "Ni", "Al", "Al", "Al", "Al", "Ni", "Ni", "Ni", "Ni", "Ga", "Al", "Al", "Al", "Al", "Al", "O", "O", "O", "O", "O", "O", "O", "O", "O", "Ga", "Ga", "Ga", "Ga", "Ga", "Ga", "O", "O", "O", "O", "O", "O", "O", "O", "O", "Ga", "Ga", "Ga", "Ga", "Ga", "Ga", "O", "O", "O", "O", "O", "O", "O", "O", "O", "Ga", "Ga", "Ga", "Ga", "Ga", "Ga", "O", "O", "O", "O", "O", "O", "O", "O", "O", "Ga", "Ga", "Ga", "Ga", "Ga", "Ga", "O", "O", "O", "O", "O", "O", "O", "O", "O", "Ga", "Ga", "Ga", "Ga", "Ga", "Ga", "O", "O", "O", "O", "O", "O", "O", "O", "O", "Ga", "Ga", "Ga", "Ga", "Ga", "Ga", "O", "O", "O", "O", "O", "O", "O", "O", "O", "Ga", "Ga", "Ga", "Ga", "Ga", "Ga", "O", "O", "O", "O", "O", "O", "O", "O", "O", "Ga", "Ga", "Ga", "Ga", "Ga", "Ga", "O", "O", "O", "O", "O", "O", "O", "O", "O", "Ga", "Ga", "Ga", "Ga", "Ga", "Ga", "O", "O", "O", "O", "O", "O", "O", "O", "O", "Al", "Al", "Al", "Al", "Al", "Ni", "Ni", "Ni", "Ni", "Al", "Al", "Al", "Al", "Ni", "Ni", "Ni", "Ni", "Al", "Al", "Al", "Al", "Ni", "Ni", "Ni", "Ni", "Al", "Al", "Al", "Al", "Ni", "Ni", "Ni", "Ni", "Al", "Al", "Al", "Al", "Ni", "Ni", "Ni", "Ni"], "cartesian_positions_angstrom": [[-1.031, 7.618, -16.375], [-4.689, 1.083, -16.327], [-0.994, 3.246, -16.257], [-4.717, 5.433, -16.138], [-7.23, 1.18, -15.672], [0.152, 1.113, -15.227], [-3.47, -1.139, -14.969], [-3.522, 3.063, -15.085], [-6.011, 3.28, -14.719], [-2.238, 5.338, -14.648], [-5.976, -1.194, -14.557], [-2.279, 0.995, -14.534], [-0.862, 7.492, -14.096], [-4.947, 1.04, -14.016], [-4.614, 5.194, -13.875], [-1.081, 3.257, -13.942], [-7.267, 0.927, -13.359], [-2.515, -1.349, -12.46], [-4.924, 2.831, -12.352], [-0.022, 0.073, -12.058], [-2.337, 4.321, -12.011], [-5.032, 0.099, -11.864], [-4.118, 4.319, -11.603], [-4.054, -1.345, -11.395], [-6.683, -2.829, -11.328], [-6.491, 2.991, -11.315], [-1.801, 5.926, -11.295], [-1.734, -0.05, -11.322], [-6.708, 0.077, -11.232], [-1.614, 2.909, -11.238], [-4.262, 1.623, -11.097], [-5.001, 5.742, -10.477], [-2.456, 1.472, -10.343], [-0.027, 5.85, -10.323], [0.0, 2.897, -10.069], [-2.517, 7.205, -9.682], [-4.986, 2.822, -9.531], [-5.746, -1.555, -9.117], [-3.489, 5.721, -9.087], [-5.727, 4.446, -9.036], [-0.759, 4.471, -9.043], [-0.965, 1.475, -9.043], [-3.284, 0.142, -9.021], [-0.757, 7.129, -9.038], [-3.23, 2.776, -8.958], [-6.003, 1.426, -8.926], [-2.44, 4.329, -8.138], [-7.49, -4.251, -8.148], [-5.017, -0.059, -8.127], [-4.981, 5.741, -7.577], [-2.494, 1.46, -7.506], [-7.465, 1.427, -7.494], [-4.216, -1.329, -6.8], [-1.743, 5.655, -6.786], [-3.999, 4.312, -6.78], [-6.715, -2.997, -6.786], [-1.522, -0.0, -6.777], [-6.711, 3.025, -6.776], [-4.244, 1.315, -6.764], [-6.492, -0.027, -6.746], [-1.72, 3.023, -6.745], [0.004, 2.864, -5.888], [-2.5, -1.432, -5.89], [-4.981, 2.888, -5.89], [-4.992, 0.009, -5.288], [-7.473, -4.325, -5.3], [-2.493, 4.314, -5.291], [-3.248, -0.124, -4.523], [-0.76, 1.561, -4.519], [-3.47, 2.871, -4.513], [-5.735, 4.195, -4.518], [-3.255, 5.887, -4.521], [-5.957, -1.447, -4.516], [-0.751, 4.195, -4.514], [-5.752, 1.576, -4.514], [-0.979, 7.188, -4.521], [-2.492, 1.439, -3.657], [-4.984, -2.878, -3.657], [0.0, 5.755, -3.657], [0.0, 2.878, -3.064], [-2.492, -1.439, -3.064], [-4.984, 2.878, -3.064], [-6.72, 0.128, -2.24], [-1.736, 2.75, -2.24], [-6.498, -2.878, -2.24], [-1.736, 0.128, -2.24], [-4.228, -1.567, -2.24], [-1.513, 5.755, -2.24], [-4.228, 4.445, -2.24], [-6.72, 2.75, -2.24], [-4.005, 1.439, -2.24], [-4.984, 0.0, -1.417], [-7.476, -4.316, -1.417], [-2.492, 4.316, -1.417], [-2.492, 1.439, -0.823], [-4.984, 5.755, -0.823], [-7.476, 1.439, -0.823], [-0.757, 1.311, 0.0], [-5.741, -1.311, 0.0], [-0.979, 4.316, 0.0], [-3.249, 5.627, 0.0], [-0.757, 7.322, 0.0], [-3.471, 0.0, 0.0], [-5.741, 1.311, 0.0], [-3.249, 3.006, 0.0], [-5.963, 4.316, 0.0], [0.0, 2.878, 0.823], [-2.492, -1.439, 0.823], [-4.984, 2.878, 0.823], [-4.984, 0.0, 1.417], [-7.476, -4.316, 1.417], [-2.492, 4.316, 1.417], [-4.228, 1.567, 2.24], [-6.72, -0.128, 2.24], [-4.005, -1.439, 2.24], [-6.72, -2.75, 2.24], [-1.736, -0.128, 2.24], [-6.498, 2.878, 2.24], [-1.736, 5.884, 2.24], [-4.228, 4.188, 2.24], [-1.513, 2.878, 2.24], [-2.492, 1.439, 3.064], [-4.984, -2.878, 3.064], [0.0, 5.755, 3.064], [0.0, 2.878, 3.657], [-2.492, -1.439, 3.657], [-4.984, 2.878, 3.657], [-5.745, -1.571, 4.522], [-3.234, 0.134, 4.536], [-5.952, 1.449, 4.517], [-0.77, 7.067, 4.517], [-5.736, 4.443, 4.522], [-0.989, 1.449, 4.538], [-3.25, 2.734, 4.538], [-0.753, 4.431, 4.518], [-3.47, 5.761, 4.522], [-4.973, 0.003, 5.272], [-7.485, -4.31, 5.272], [-2.495, 4.308, 5.271], [-2.49, 1.44, 5.963], [-4.984, -2.879, 5.894], [0.0, 5.755, 5.861], [-4.012, 4.258, 6.725], [-6.762, -2.978, 6.727], [-4.177, -1.289, 6.724], [-6.776, 3.003, 6.741], [-1.705, 5.575, 6.743], [-6.47, 0.05, 6.741], [-1.571, -0.004, 6.879], [-4.197, 1.361, 6.882], [-1.7, 2.954, 6.89], [-7.382, -1.365, 7.574], [-5.094, 2.913, 7.577], [-2.471, 7.078, 7.578], [-2.59, 4.308, 8.095], [-7.437, -4.233, 8.095], [-4.924, -0.082, 8.097], [-5.911, -1.5, 8.888], [-3.33, 5.865, 8.89], [-5.72, 4.257, 8.896], [-0.948, 7.238, 9.031], [-5.715, 1.503, 9.036], [-0.821, 4.195, 9.054], [-3.174, 2.937, 9.422], [-3.453, 0.098, 9.429], [-0.854, 1.264, 9.437], [-7.478, 1.432, 9.659], [-4.987, -2.879, 9.691], [-1.456, 2.903, 10.22], [-4.299, 1.601, 10.231], [-1.732, -0.219, 10.232], [-3.755, -0.618, 11.489], [-0.039, 1.41, 11.47], [-3.63, 3.59, 11.466], [-7.384, 1.672, 11.873], [-6.135, 3.678, 11.932], [-2.443, 5.765, 12.007], [-6.285, -0.69, 12.025], [-2.49, 1.445, 12.321], [-4.957, -2.831, 12.241], [-1.229, 3.592, 12.628], [-4.972, 1.462, 12.636], [-1.293, -0.704, 12.663], [-3.888, -0.998, 13.72], [-7.528, -3.11, 13.721], [-3.888, 3.439, 13.708], [-0.184, 5.351, 13.995], [-2.672, 5.422, 14.566], [-6.468, 3.151, 14.396], [-2.696, 1.03, 14.582], [-6.403, -1.08, 14.592], [-1.387, 7.615, 15.271], [-5.126, 5.467, 15.246], [-1.419, 3.255, 15.256], [-5.13, 1.154, 15.25], [-3.905, 3.353, 16.072], [-0.112, 5.479, 16.317], [-3.903, -1.019, 16.12], [-0.076, 1.132, 16.1], [-2.621, 5.5, 17.019], [-6.373, 3.309, 16.964], [-2.612, 1.157, 16.873], [-6.367, -0.987, 17.06], [-5.079, 1.184, 17.715], [-1.374, 3.369, 17.688], [-5.114, 5.506, 17.717], [-1.372, 7.65, 17.766]]}, "structure_relaxed_in_r2scan": {"lattice_angstrom": [[0.0, 8.633, 0.0], [-7.476, -4.317, 0.0], [-3.171, -4.822, 34.657]], "species": ["Al", "Al", "Al", "Al", "Ni", "Ni", "Ni", "Ni", "Al", "Al", "Al", "Al", "Ni", "Ni", "Ni", "Ni", "Ga", "Al", "Al", "Al", "Al", "Al", "O", "O", "O", "O", "O", "O", "O", "O", "O", "Ga", "Ga", "Ga", "Ga", "Ga", "Ga", "O", "O", "O", "O", "O", "O", "O", "O", "O", "Ga", "Ga", "Ga", "Ga", "Ga", "Ga", "O", "O", "O", "O", "O", "O", "O", "O", "O", "Ga", "Ga", "Ga", "Ga", "Ga", "Ga", "O", "O", "O", "O", "O", "O", "O", "O", "O", "Ga", "Ga", "Ga", "Ga", "Ga", "Ga", "O", "O", "O", "O", "O", "O", "O", "O", "O", "Ga", "Ga", "Ga", "Ga", "Ga", "Ga", "O", "O", "O", "O", "O", "O", "O", "O", "O", "Ga", "Ga", "Ga", "Ga", "Ga", "Ga", "O", "O", "O", "O", "O", "O", "O", "O", "O", "Ga", "Ga", "Ga", "Ga", "Ga", "Ga", "O", "O", "O", "O", "O", "O", "O", "O", "O", "Ga", "Ga", "Ga", "Ga", "Ga", "Ga", "O", "O", "O", "O", "O", "O", "O", "O", "O", "Ga", "Ga", "Ga", "Ga", "Ga", "Ga", "O", "O", "O", "O", "O", "O", "O", "O", "O", "Al", "Al", "Al", "Al", "Al", "Ni", "Ni", "Ni", "Ni", "Al", "Al", "Al", "Al", "Ni", "Ni", "Ni", "Ni", "Al", "Al", "Al", "Al", "Ni", "Ni", "Ni", "Ni", "Al", "Al", "Al", "Al", "Ni", "Ni", "Ni", "Ni", "Al", "Al", "Al", "Al", "Ni", "Ni", "Ni", "Ni"], "cartesian_positions_angstrom": [[-0.921, 8.094, -16.364], [-4.548, 1.792, -16.21], [-0.645, 3.785, -16.226], [-4.673, 5.758, -16.069], [-7.101, 1.72, -15.756], [0.041, 1.319, -15.169], [-3.499, -1.125, -14.716], [-3.539, 3.183, -14.332], [-6.036, 3.597, -14.653], [-2.279, 5.4, -14.658], [-6.004, -1.172, -14.466], [-2.374, 1.032, -14.498], [-0.903, 7.551, -14.086], [-5.02, 0.97, -14.064], [-4.621, 5.356, -13.811], [-1.125, 3.26, -14.016], [-7.337, 0.974, -13.582], [-2.519, -1.44, -12.443], [-4.889, 2.77, -12.376], [-0.007, -0.024, -12.031], [-2.417, 4.184, -12.022], [-5.065, 0.019, -11.902], [-4.14, 4.133, -11.25], [-4.048, -1.408, -11.307], [-6.697, -2.931, -11.221], [-6.469, 2.896, -11.234], [-1.818, 5.817, -11.266], [-1.73, -0.174, -11.216], [-6.652, -0.057, -11.1], [-1.612, 2.859, -11.141], [-4.255, 1.51, -11.104], [-4.996, 5.694, -10.42], [-2.475, 1.411, -10.335], [-0.025, 5.751, -10.344], [0.004, 2.831, -10.054], [-2.503, 7.174, -9.716], [-4.984, 2.836, -9.661], [-5.746, -1.617, -9.014], [-3.477, 5.721, -9.001], [-5.725, 4.407, -8.935], [-0.751, 4.434, -8.974], [-0.98, 1.426, -8.976], [-3.269, 0.094, -8.954], [-0.754, 7.06, -8.99], [-3.262, 2.722, -8.895], [-5.972, 1.434, -8.892], [-2.458, 4.294, -8.152], [-7.484, -4.302, -8.146], [-5.021, -0.061, -8.148], [-4.99, 5.734, -7.564], [-2.497, 1.432, -7.522], [-7.474, 1.41, -7.532], [-4.232, -1.334, -6.735], [-1.739, 5.626, -6.73], [-4.002, 4.312, -6.718], [-6.722, -3.023, -6.722], [-1.521, -0.014, -6.727], [-6.731, 2.994, -6.716], [-4.231, 1.291, -6.701], [-6.495, -0.028, -6.714], [-1.732, 2.998, -6.706], [0.001, 2.859, -5.898], [-2.5, -1.448, -5.894], [-4.985, 2.872, -5.901], [-4.986, -0.0, -5.307], [-7.474, -4.329, -5.308], [-2.494, 4.309, -5.309], [-3.251, -0.134, -4.478], [-0.755, 1.558, -4.479], [-3.472, 2.875, -4.474], [-5.741, 4.185, -4.476], [-3.248, 5.88, -4.48], [-5.962, -1.443, -4.478], [-0.757, 4.186, -4.477], [-5.743, 1.565, -4.476], [-0.982, 7.19, -4.478], [-2.492, 1.439, -3.657], [-4.984, -2.878, -3.657], [0.0, 5.755, -3.657], [0.0, 2.878, -3.064], [-2.492, -1.439, -3.064], [-4.984, 2.878, -3.064], [-6.72, 0.128, -2.24], [-1.736, 2.75, -2.24], [-6.498, -2.878, -2.24], [-1.736, 0.128, -2.24], [-4.228, -1.567, -2.24], [-1.513, 5.755, -2.24], [-4.228, 4.445, -2.24], [-6.72, 2.75, -2.24], [-4.005, 1.439, -2.24], [-4.984, 0.0, -1.417], [-7.476, -4.316, -1.417], [-2.492, 4.316, -1.417], [-2.492, 1.439, -0.823], [-4.984, 5.755, -0.823], [-7.476, 1.439, -0.823], [-0.757, 1.311, 0.0], [-5.741, -1.311, 0.0], [-0.979, 4.316, 0.0], [-3.249, 5.627, 0.0], [-0.757, 7.322, 0.0], [-3.471, 0.0, 0.0], [-5.741, 1.311, 0.0], [-3.249, 3.006, 0.0], [-5.963, 4.316, 0.0], [0.0, 2.878, 0.823], [-2.492, -1.439, 0.823], [-4.984, 2.878, 0.823], [-4.984, 0.0, 1.417], [-7.476, -4.316, 1.417], [-2.492, 4.316, 1.417], [-4.228, 1.567, 2.24], [-6.72, -0.128, 2.24], [-4.005, -1.439, 2.24], [-6.72, -2.75, 2.24], [-1.736, -0.128, 2.24], [-6.498, 2.878, 2.24], [-1.736, 5.884, 2.24], [-4.228, 4.188, 2.24], [-1.513, 2.878, 2.24], [-2.492, 1.439, 3.064], [-4.984, -2.878, 3.064], [0.0, 5.755, 3.064], [0.0, 2.878, 3.657], [-2.492, -1.439, 3.657], [-4.984, 2.878, 3.657], [-5.734, -1.561, 4.482], [-3.237, 0.139, 4.484], [-5.957, 1.442, 4.477], [-0.758, 7.069, 4.478], [-5.742, 4.449, 4.483], [-0.986, 1.444, 4.491], [-3.241, 2.744, 4.489], [-0.754, 4.443, 4.479], [-3.468, 5.753, 4.483], [-4.966, 0.012, 5.28], [-7.486, -4.31, 5.281], [-2.487, 4.308, 5.281], [-2.481, 1.449, 5.96], [-4.977, -2.87, 5.902], [0.005, 5.758, 5.872], [-4.001, 4.267, 6.68], [-6.756, -2.962, 6.678], [-4.161, -1.28, 6.678], [-6.742, 3.006, 6.703], [-1.71, 5.618, 6.711], [-6.479, 0.032, 6.706], [-1.542, -0.006, 6.789], [-4.21, 1.362, 6.786], [-1.688, 2.992, 6.8], [-7.392, -1.373, 7.614], [-5.063, 2.916, 7.596], [-2.463, 7.122, 7.618], [-2.574, 4.341, 8.076], [-7.413, -4.219, 8.075], [-4.921, -0.081, 8.074], [-5.887, -1.498, 8.844], [-3.329, 5.882, 8.844], [-5.695, 4.287, 8.832], [-0.93, 7.275, 8.999], [-5.681, 1.516, 8.979], [-0.803, 4.22, 9.007], [-3.177, 2.944, 9.293], [-3.389, 0.1, 9.27], [-0.834, 1.342, 9.274], [-7.444, 1.464, 9.698], [-4.97, -2.867, 9.701], [-1.46, 2.904, 10.19], [-4.222, 1.585, 10.186], [-1.718, -0.134, 10.217], [-3.709, -0.56, 11.616], [-0.034, 1.454, 11.558], [-3.622, 3.615, 11.452], [-7.368, 1.659, 11.905], [-6.171, 3.69, 11.93], [-2.45, 5.732, 12.063], [-6.24, -0.661, 12.061], [-2.456, 1.498, 12.296], [-4.97, -2.841, 12.133], [-1.212, 3.59, 12.551], [-4.986, 1.507, 12.485], [-1.299, -0.74, 12.588], [-3.976, -1.282, 13.747], [-7.618, -3.328, 13.782], [-4.003, 3.365, 13.662], [-0.326, 5.238, 14.005], [-2.765, 5.203, 14.611], [-6.549, 2.99, 14.332], [-2.93, 0.771, 14.408], [-6.523, -1.31, 14.497], [-1.478, 7.499, 15.286], [-5.191, 5.308, 15.289], [-1.534, 3.047, 15.115], [-5.284, 0.977, 15.144], [-4.023, 3.052, 15.957], [-0.219, 5.493, 16.297], [-4.096, -1.118, 16.072], [-0.051, 1.055, 16.132], [-2.752, 5.461, 16.997], [-6.457, 3.24, 16.9], [-2.662, 1.007, 16.669], [-6.498, -1.007, 16.924], [-5.155, 1.138, 17.62], [-1.617, 3.302, 17.545], [-5.196, 5.632, 17.755], [-1.284, 7.782, 17.836]]}}], "notes_on_the_results": {"notes": ["in cell 1 the two interfaces together hold much more O than the semiconductor's formula gives, as the search could add and remove atoms; a real contact with less O to draw on could have another barrier", "at electron barriers under 0.27 eV the Fermi level is inside r²SCAN's own conduction band, whose electrons may hold the barrier up", "in its cell the two crystals have mixed, so the interface isn't abrupt: the barrier there is that of the mixed layer found, and not of the contact's own crystal and face, and the interface energy includes the heat of that reaction, as far as this thin cell and short search let it go", "the search could add or remove atoms at the chemical potentials given, as if from a reservoir, and the interface energy includes what that gained; had the two crystals been their only source, with pure elements left over, the same cells would give 1.07 J/m², or less if those elements reacted in turn"]}, "run_times": ["structure search with the learned potential PET-MAD (207 atoms): 1,309 s on 16 vCPUs (AMD EPYC).", "r²SCAN relaxation in our DFT code (207 atoms): 509 s on 16 vCPUs (AMD EPYC).", "r²SCAN single point in our DFT code (207 atoms): 1,806 s on 16 vCPUs (AMD EPYC)."]}